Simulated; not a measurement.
{"material": "amorphous SiO₂/largely crystalline HfO₂ with an oxide layer of 50% Sm and 50% V", "family": "dipole layers between amorphous silica and largely crystalline hafnia", "design": {"dopant": "Sm", "codopant": "V", "share": 50}, "added_cations_1e14_per_cm2": {"Sm": 3.63, "V": 3.63}, "method": "Learned potentials made this structure. NEP89 quenched the two films, and PET-MAD relaxed them, and then, with every mass set to 25 u, melted the middle of the stack at 5000 K, held it at 3200 K for 4.5 ps, cooled it to 1400 K in 9 ps and then to 100 K, and relaxed it. r²SCAN in our DFT code at 500 eV (PAW, Γ point, dipole correction) then relaxed it for up to 12 steps, towards 0.12 eV/Å. Atoms tagged 0 stayed where the potentials put them, and those tagged 2 moved as one body. The undoped stacks' and crystalline oxides' values were calculated beforehand in our DFT code, with the same PAW files. A threshold shift is the vacuum step of a blank, which is the same stack with a layer of HfO₂, less this stack's. The learned potential is poor for open 4f shells, so it melted Y in place of Sm, and only the DFT relaxation tells the two apart. There Sm is trivalent, with its 4f electrons held in the core, so their levels are left out of the gap.", "check_against_measurements": "This method missed its check: for six elements, differences between mean shifts were 0.32 V off, where 0.25 was allowed and predicting no change gives 0.44. That supports a large change's direction, and not its size. The other quantities are unchecked. No measured shift was compared for Sm. No measured shift was compared for V.", "limits": "There is no silicon channel, gate metal or fixed charge, and the layer was put at the interface by hand. The potentials have no explicit long-range electrostatics. PET-MAD's energies favour large dipoles more than r²SCAN's do, so it probably exaggerates differences between layers. The slab's free faces can set its gap. The melt's height is fixed by an assumed volume for each oxide, which the added thickness mostly repeats.", "note": "This is one small glass. Its step scatters from glass to glass by 0.6 to 1.2 V, depending on the layer, so only the mean of many is a prediction. A state's shares are as our DFT code divides it among the atoms, and another division would give other shares.", "caution": "Some of these results are doubtful; see the notes after them.", "zero_of_the_shifts": "The blank only adds HfO₂ to HfO₂, which should shift nothing, yet its vacuum step lies 0.26 ± 0.05 V from that of the stack with no layer, for an unknown cause. So the zero of these shifts is unsure by about that much, and those from the blank were mostly more negative than the measured ones. This layer's mean shift is negative from the blank and positive from the stack with no layer, so the calculation doesn't show which way it moves a threshold.", "threshold_shift_of_all_cells_V": {"mean": -0.241, "standard_error": 0.066, "cells": 127, "mean_from_the_stack_with_no_layer": 0.026}, "r2SCAN": {"vacuum_step_hafnia_less_silica_eV": -1.301, "slab_gap_eV": 2.242, "highest_filled_state_shares": {"O": 0.95, "Si": 0.01, "Hf": 0.03, "Sm": 0.01, "V": 0.01}, "lowest_empty_state_shares": {"O": 0.28, "Si": 0.0, "Hf": 0.03, "Sm": 0.0, "V": 0.69}, "threshold_shift_V": 0.847, "largest_force_left_eV_per_angstrom": 0.034, "dopants": {"Sm": {"effective_coordination_number": 6.28, "oxygen_bond_angstrom": 2.368, "share_of_its_oxygens_on_Si": 0.17, "share_of_its_oxygens_on_Hf": 0.74}, "V": {"effective_coordination_number": 3.66, "oxygen_bond_angstrom": 1.727, "share_of_its_oxygens_on_Si": 0.0, "share_of_its_oxygens_on_Hf": 0.72}}, "Si_O_Si_bridges": 46, "oxygens_on_one_Si": 4, "O_O_bonds": 0}, "structure_from_the_learned_potentials": {"cell_angstrom": [10.5, 10.5, 30.0], "elements": "O O Si Si Si O O O Si O O Si O O Si O Si O Si Si O O O O O Si O Si O O O O Si O Si Si O O Si O O O O Si O O O O O O Si O O Si O O O O O O Si O Si O Si Si O O O Si Si O O O O O O O Hf O O Hf O Hf O Hf Hf O Hf O Hf Hf O O Hf O O O Hf O O O O O O Hf O O Hf O O Hf O O Hf O Hf O Hf O Hf Hf Hf O Hf O Hf O O O Hf O O O O O O O O O Hf O O Hf O O Sm O V O Sm Sm O O O O O V O O O O V V O O O Sm", "tags": "111000111001100110111010000111100000001000100111101011110011111010111000221111211121221112211211222122211221112111112111122122111212121122111112111111111111111111111111", "positions_angstrom": [[4.629, 9.385, 10.685], [9.565, 0.75, 10.629], [0.74, 6.09, 11.157], [5.177, 0.056, 6.955], [10.236, 8.836, 7.341], [8.065, 0.122, 8.654], [4.045, 3.782, 13.391], [1.837, 10.459, 10.669], [6.531, 0.791, 12.41], [1.141, 4.42, 7.735], [4.697, 5.555, 5.775], [0.787, 3.236, 11.876], [8.119, 0.636, 12.928], [2.021, 5.082, 5.37], [1.091, 3.98, 6.168], [1.846, 6.347, 12.264], [4.504, 9.032, 12.265], [6.965, 6.523, 6.918], [9.066, 10.026, 9.726], [4.837, 4.739, 9.624], [1.234, 6.325, 9.605], [5.476, 10.496, 8.518], [8.177, 6.806, 9.325], [4.266, 1.364, 6.556], [8.49, 2.088, 6.926], [3.159, 6.142, 5.9], [2.283, 10.496, 5.585], [5.075, 0.283, 10.011], [0.14, 4.565, 11.224], [1.524, 2.49, 10.572], [5.349, 6.114, 10.332], [9.384, 10.019, 6.545], [2.674, 8.983, 6.098], [4.204, 9.258, 6.676], [2.622, 1.268, 6.568], [8.585, 3.684, 6.582], [8.774, 4.814, 7.762], [2.877, 6.382, 7.488], [2.288, 1.257, 9.797], [6.706, 0.15, 6.349], [2.934, 7.616, 5.217], [1.292, 8.655, 6.93], [2.932, 9.146, 12.655], [8.154, 0.487, 7.076], [1.854, 2.555, 5.99], [8.318, 9.031, 10.735], [3.24, 4.661, 9.368], [5.536, 10.129, 12.981], [5.166, 3.61, 10.782], [9.471, 7.399, 7.148], [5.328, 3.643, 12.431], [7.084, 4.106, 5.991], [7.438, 6.952, 11.827], [9.646, 0.773, 12.235], [6.388, 0.819, 10.809], [4.962, 7.503, 12.498], [10.009, 3.853, 5.736], [5.543, 4.683, 8.138], [4.116, 7.506, 14.946], [9.991, 7.104, 11.312], [8.527, 7.427, 10.776], [6.064, 5.062, 12.697], [1.878, 10.343, 12.314], [2.164, 1.002, 8.128], [5.946, 6.411, 11.819], [2.068, 5.464, 8.551], [2.454, 1.141, 13.064], [3.89, 1.382, 10.041], [6.152, 2.294, 12.922], [8.352, 6.4, 7.781], [6.032, 5.204, 6.665], [10.206, 9.215, 8.922], [9.348, 3.319, 23.139], [1.842, 10.18, 22.52], [9.552, 1.596, 20.991], [7.548, 6.709, 19.552], [7.592, 0.251, 18.945], [2.169, 6.472, 18.808], [3.285, 8.58, 22.968], [4.381, 1.205, 20.974], [7.725, 4.465, 21.229], [6.136, 10.26, 17.555], [9.927, 8.664, 24.783], [5.908, 3.753, 21.863], [1.873, 1.585, 24.445], [3.054, 1.544, 22.782], [8.794, 1.88, 18.774], [5.039, 5.754, 21.91], [0.917, 3.383, 17.08], [4.102, 3.362, 22.935], [8.66, 1.401, 22.934], [0.519, 0.111, 20.785], [0.185, 8.66, 20.529], [6.784, 4.736, 23.679], [5.949, 10.349, 21.784], [9.839, 8.441, 17.061], [9.739, 7.014, 22.898], [7.186, 7.727, 24.71], [5.91, 6.6, 23.758], [2.561, 10.455, 19.415], [9.853, 10.155, 22.644], [1.478, 3.536, 22.645], [1.954, 8.632, 24.599], [6.768, 1.873, 22.065], [2.532, 9.766, 15.274], [0.599, 6.906, 24.358], [1.696, 6.795, 22.66], [1.889, 1.737, 21.017], [6.074, 7.368, 20.726], [2.487, 5.032, 20.844], [1.866, 5.011, 24.668], [0.668, 6.902, 17.298], [0.002, 5.106, 16.831], [1.806, 7.085, 15.641], [2.742, 2.503, 14.5], [4.5, 2.194, 15.597], [8.693, 5.223, 22.9], [10.096, 6.647, 19.109], [1.107, 3.564, 20.605], [4.85, 4.322, 17.393], [1.062, 6.847, 20.62], [2.996, 5.156, 22.959], [0.485, 3.368, 24.339], [4.713, 6.724, 19.276], [8.356, 8.523, 23.305], [9.869, 1.403, 24.627], [3.49, 8.418, 19.035], [10.267, 5.127, 21.149], [10.366, 3.492, 19.047], [7.352, 10.317, 23.303], [3.888, 4.898, 19.032], [9.889, 5.194, 24.68], [9.618, 2.173, 16.91], [5.37, 8.371, 22.521], [7.403, 6.843, 22.333], [5.247, 9.214, 19.972], [3.915, 6.747, 24.02], [4.281, 0.004, 23.206], [4.448, 9.014, 17.278], [7.523, 9.027, 21.142], [8.739, 5.066, 19.575], [2.456, 3.112, 18.848], [10.378, 0.327, 18.852], [0.661, 10.253, 24.233], [2.284, 4.157, 15.733], [2.859, 8.116, 20.981], [2.728, 5.729, 14.073], [1.563, 1.747, 16.028], [3.443, 1.434, 19.511], [0.275, 10.205, 12.739], [8.13, 1.648, 15.307], [0.721, 10.357, 16.727], [4.557, 1.159, 18.345], [6.958, 10.291, 15.687], [7.329, 8.616, 17.446], [6.749, 1.795, 17.12], [6.777, 3.608, 15.364], [8.348, 8.998, 15.904], [7.807, 3.583, 18.745], [8.225, 7.916, 14.776], [9.461, 10.357, 15.408], [1.582, 3.688, 13.209], [5.667, 3.069, 16.459], [3.156, 8.405, 15.946], [4.952, 3.72, 20.133], [10.094, 2.291, 12.558], [1.972, 8.644, 17.615], [8.734, 8.646, 19.183]]}, "structure_after_r2SCAN": {"cell_angstrom": [10.5, 10.5, 30.0], "elements": "O O Si Si Si O O O Si O O Si O O Si O Si O Si Si O O O O O Si O Si O O O O Si O Si Si O O Si O O O O Si O O O O O O Si O O Si O O O O O O Si O Si O Si Si O O O Si Si O O O O O O O Hf O O Hf O Hf O Hf Hf O Hf O Hf Hf O O Hf O O O Hf O O O O O O Hf O O Hf O O Hf O O Hf O Hf O Hf O Hf Hf Hf O Hf O Hf O O O Hf O O O O O O O O O Hf O O Hf O O Sm O V O Sm Sm O O O O O V O O O O V V O O O Sm", "tags": "111000111001100110111010000111100000001000100111101011110011111010111000221111211121221112211211222122211221112111112111122122111212121122111112111111111111111111111111", "positions_angstrom": [[4.629, 9.363, 10.671], [9.589, 0.75, 10.598], [0.706, 6.101, 11.098], [5.177, 0.056, 6.955], [10.236, 8.836, 7.341], [8.065, 0.122, 8.654], [4.054, 3.731, 13.321], [1.829, 10.439, 10.636], [6.537, 0.771, 12.367], [1.141, 4.42, 7.735], [4.697, 5.555, 5.775], [0.764, 3.248, 11.818], [8.123, 0.607, 12.852], [2.021, 5.082, 5.37], [1.091, 3.98, 6.168], [1.851, 6.376, 12.156], [4.498, 9.02, 12.25], [6.965, 6.523, 6.918], [9.068, 10.025, 9.715], [4.836, 4.735, 9.615], [1.19, 6.342, 9.552], [5.476, 10.496, 8.518], [8.159, 6.803, 9.323], [4.266, 1.364, 6.556], [8.49, 2.088, 6.926], [3.159, 6.142, 5.9], [2.283, 10.496, 5.585], [5.056, 0.273, 10.002], [0.108, 4.574, 11.171], [1.501, 2.486, 10.535], [5.328, 6.11, 10.334], [9.384, 10.019, 6.545], [2.674, 8.983, 6.098], [4.204, 9.258, 6.676], [2.622, 1.268, 6.568], [8.585, 3.684, 6.582], [8.774, 4.814, 7.762], [2.877, 6.382, 7.488], [2.278, 1.25, 9.784], [6.706, 0.15, 6.349], [2.934, 7.616, 5.217], [1.292, 8.655, 6.93], [2.93, 9.144, 12.643], [8.154, 0.487, 7.076], [1.854, 2.555, 5.99], [8.305, 9.042, 10.723], [3.231, 4.671, 9.388], [5.536, 10.118, 12.951], [5.198, 3.594, 10.751], [9.471, 7.399, 7.148], [5.353, 3.62, 12.394], [7.084, 4.106, 5.991], [7.409, 6.978, 11.819], [9.656, 0.768, 12.2], [6.373, 0.82, 10.778], [4.918, 7.473, 12.5], [10.009, 3.853, 5.736], [5.543, 4.683, 8.138], [4.107, 7.632, 14.945], [9.961, 7.108, 11.308], [8.503, 7.438, 10.765], [6.067, 5.05, 12.679], [1.878, 10.337, 12.276], [2.164, 1.002, 8.128], [5.933, 6.406, 11.812], [2.068, 5.464, 8.551], [2.458, 1.15, 12.988], [3.876, 1.374, 10.055], [6.213, 2.287, 12.901], [8.352, 6.4, 7.781], [6.032, 5.204, 6.665], [10.206, 9.215, 8.922], [9.22, 3.299, 23.063], [1.714, 10.16, 22.444], [9.447, 1.596, 20.918], [7.409, 6.683, 19.476], [7.413, 0.306, 18.859], [2.044, 6.402, 18.715], [3.157, 8.56, 22.893], [4.252, 1.194, 20.901], [7.602, 4.443, 21.146], [6.009, 10.327, 17.424], [9.799, 8.643, 24.708], [5.784, 3.73, 21.784], [1.745, 1.565, 24.369], [2.926, 1.523, 22.706], [8.688, 1.876, 18.732], [4.912, 5.737, 21.838], [0.871, 3.391, 16.994], [3.974, 3.342, 22.859], [8.532, 1.38, 22.859], [0.408, 0.079, 20.728], [0.104, 8.625, 20.498], [6.656, 4.716, 23.604], [5.818, 10.33, 21.712], [9.682, 8.349, 16.868], [9.611, 6.993, 22.822], [7.058, 7.706, 24.634], [5.782, 6.58, 23.683], [2.435, 10.458, 19.332], [9.725, 10.135, 22.568], [1.35, 3.515, 22.57], [1.826, 8.611, 24.523], [6.642, 1.858, 21.985], [2.431, 9.81, 15.229], [0.471, 6.886, 24.283], [1.568, 6.775, 22.584], [1.765, 1.721, 20.938], [5.942, 7.349, 20.656], [2.357, 5.009, 20.772], [1.737, 4.99, 24.592], [0.555, 6.874, 17.184], [-0.088, 5.079, 16.707], [1.763, 7.11, 15.573], [2.689, 2.525, 14.419], [4.4, 2.181, 15.549], [8.565, 5.203, 22.824], [9.989, 6.629, 19.004], [0.969, 3.545, 20.538], [4.705, 4.363, 17.324], [0.947, 6.813, 20.529], [2.868, 5.136, 22.884], [0.357, 3.348, 24.264], [4.588, 6.725, 19.203], [8.227, 8.503, 23.229], [9.741, 1.383, 24.551], [3.385, 8.421, 18.981], [10.136, 5.119, 21.075], [10.255, 3.494, 18.965], [7.224, 10.296, 23.227], [3.749, 4.91, 18.967], [9.761, 5.174, 24.604], [9.556, 2.098, 16.879], [5.242, 8.351, 22.446], [7.274, 6.828, 22.257], [5.118, 9.205, 19.923], [3.787, 6.726, 23.944], [4.153, -0.016, 23.131], [4.311, 9.088, 17.239], [7.386, 9.015, 21.078], [8.613, 5.063, 19.492], [2.335, 3.088, 18.771], [10.187, 0.228, 18.821], [0.533, 10.233, 24.157], [2.25, 4.176, 15.688], [2.747, 8.087, 20.907], [2.82, 5.794, 13.985], [1.421, 1.799, 15.857], [3.318, 1.442, 19.438], [0.281, 10.205, 12.716], [8.039, 1.759, 15.171], [0.56, 10.379, 16.644], [4.423, 1.192, 18.258], [6.822, 10.351, 15.572], [7.166, 8.665, 17.312], [6.623, 1.865, 17.021], [6.602, 3.729, 15.302], [8.176, 9.001, 15.768], [7.702, 3.577, 18.653], [7.952, 7.937, 14.634], [9.305, 10.32, 15.266], [1.566, 3.717, 13.137], [5.537, 3.123, 16.396], [3.051, 8.453, 15.913], [4.806, 3.717, 20.066], [10.083, 2.294, 12.522], [1.848, 8.609, 17.572], [8.615, 8.667, 19.087]]}, "notes_on_the_results": {"known_limit": "Where our DFT code holds a lanthanide's 4f shell in the core, it uses pslibrary's PAW files with an added f projector. That projector was set by agreement with VASP, so a repeat in VASP isn't wholly independent. "}, "run_times": ["melt and quench of 2 cells with the learned potential PET-MAD, 64 runs (168 atoms): 2,203 to 5,305 s each on 4 vCPUs (AMD EPYC, Intel Xeon).", "r²SCAN relaxation in our DFT code, 128 runs (168 atoms): 153 to 782 s each on 16 vCPUs (AMD EPYC, Intel Xeon).", "HSE06 single point in our DFT code, 4 runs (168 atoms): 536 to 917 s each on 16 vCPUs (AMD EPYC)."]}